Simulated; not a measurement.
{"material": "Re(0001) on Pd₂Si(0001) (Fe₂P structure)", "family": "metal films on silicides and a germanide", "design": {"metal": "Re(0001)", "substrate": "Pd2Si(0001)"}, "interface": "Re(0001) on Pd₂Si(0001) (Fe₂P structure)", "metal_structure": "hcp", "model": "A clean film on a clean face, at 0 K. It is strained to a common cell with at least six of its atoms to a layer, and never to a smaller one or a multiple of that, even where the two lattices match, so it usually meets the face at many different sites. The work of adhesion is the work to part them, or twice the metal's surface energy if that is less. The contact angle follows from it by the Young–Dupré equation.", "method": "r²SCAN+rVV10 with PAW at 450 eV, in the DFT code. The learned potential PET-MAD searched for the face's reconstruction and the film's placing, and DFT relaxed the lowest that it found, with the ceramic's lower half held and the film's outer layers rigid. There is no dipole correction. Each material's crystal and surface energy, and an insulator's band edges, were calculated once beforehand, and aren't among this design's timed runs.", "check_against_measurements": {"summary": "No measurement of wetting was found for these crystals, so the values are unchecked. On insulating oxides and halides, the same method's changes were 0.73 J/m² off, against 0.84 for predicting none.", "properties": {}}, "work_of_adhesion_J_per_m2": 3.46, "work_to_part_J_per_m2": 3.46, "work_to_part_before_sides_relax_J_per_m2": 3.83, "work_to_part_by_PET_MAD_J_per_m2": 3.18, "given_back_as_sides_relax_J_per_m2": {"film": 0.15, "ceramic": 0.23}, "contact_angle_degrees": 86, "metal_surface_energy_J_per_m2": 3.21, "ceramic_surface_energy_mean_of_both_faces_J_per_m2": 1.91, "first_layer_above_highest_ceramic_atom_angstrom": 1.99, "first_layer_to_nearest_ceramic_atom": {"Re–Pd": {"least_angstrom": 2.54, "mean_angstrom": 2.75, "film_atoms": 16, "film_atoms_near_the_least": 14, "near_means_within_angstrom": 0.35}, "Re–Si": {"least_angstrom": 2.35, "mean_angstrom": 3.13, "film_atoms": 16, "film_atoms_near_the_least": 5, "near_means_within_angstrom": 0.35}}, "in_the_top_angstrom_of_a_cell_of_the_bare_face": "1 Si and 3 Pd", "area_angstrom2": 108.4, "film_principal_strains": [0.0163, 0.0163], "angle_as_laid_between_film_shortest_in_plane_bond_and_face_shortest_repeat_degrees": 30.0, "k_mesh": [3, 3, 1], "crystals": ["Pd₂Si is indexed in P-62m, with a = 6.460 Å, c = 3.479 Å, as DFT relaxed it. It started from the Crystallography Open Database's entry 9017376, which PET-MAD relaxed first."], "structure_relaxed_by_PET_MAD": {"cell_angstrom": [[0.0, -11.189, 0.0], [9.69, -5.595, 0.0], [0.0, 0.0, 28.598]], "elements": ["Pd", "Pd", "Pd", "Pd", "Pd", "Pd", "Pd", "Pd", "Pd", "Si", "Si", "Si", "Si", "Si", "Si", "Pd", "Pd", "Pd", "Pd", "Pd", "Pd", "Pd", "Pd", "Pd", "Si", "Si", "Si", "Pd", "Pd", "Pd", "Pd", "Pd", "Pd", "Pd", "Pd", "Pd", "Si", "Si", "Si", "Si", "Si", "Si", "Pd", "Pd", "Pd", "Pd", "Pd", "Pd", "Pd", "Pd", "Pd", "Si", "Si", "Si", "Pd", "Pd", "Pd", "Pd", "Pd", "Pd", "Pd", "Pd", "Pd", "Si", "Si", "Si", "Si", "Si", "Si", "Pd", "Pd", "Pd", "Pd", "Pd", "Pd", "Pd", "Pd", "Pd", "Si", "Si", "Si", "Re", "Re", "Re", "Re", "Re", "Re", "Re", "Re", "Re", "Re", "Re", "Re", "Re", "Re", "Re", "Re", "Re", "Re", "Re", "Re", "Re", "Re", "Re", "Re", "Re", "Re", "Re", "Re", "Re", "Re", "Re", "Re", "Re", "Re", "Re", "Re", "Re", "Re", "Re", "Re", "Re", "Re", "Re", "Re", "Re", "Re", "Re", "Re", "Re", "Re", "Re", "Re", "Re", "Re", "Re", "Re", "Re", "Re", "Re", "Re", "Re", "Re", "Re", "Re"], "positions_angstrom": [[4.684, -11.189, 5.5], [1.454, -5.594, 5.5], [7.914, -5.594, 5.5], [0.887, -9.653, 5.502], [7.347, -9.653, 5.502], [4.117, -4.058, 5.502], [4.117, -7.134, 5.5], [0.887, -1.539, 5.5], [7.347, -12.729, 5.5], [9.69, -13.056, 5.772], [6.46, -7.461, 5.772], [3.23, -1.866, 5.772], [3.228, -9.325, 5.774], [9.688, -9.325, 5.774], [6.458, -3.73, 5.774], [2.514, -11.192, 7.216], [8.974, -11.192, 7.216], [5.744, -5.597, 7.216], [1.972, -7.772, 7.216], [8.432, -7.772, 7.216], [5.202, -13.367, 7.216], [5.201, -9.013, 7.217], [1.971, -3.418, 7.217], [8.431, -14.608, 7.217], [6.459, -11.19, 7.144], [3.229, -5.596, 7.144], [9.689, -5.596, 7.144], [4.75, -11.19, 8.963], [1.52, -5.595, 8.963], [7.981, -5.595, 8.963], [0.855, -9.709, 8.963], [7.315, -9.709, 8.963], [4.085, -4.114, 8.963], [4.085, -7.076, 8.963], [0.855, -1.481, 8.963], [7.315, -12.67, 8.963], [0.0, -7.46, 8.963], [6.46, -7.46, 8.963], [3.23, -1.865, 8.963], [3.23, -9.325, 8.963], [0.0, -3.73, 8.963], [6.46, -3.73, 8.963], [2.48, -11.229, 10.718], [9.032, -11.185, 10.696], [5.837, -5.483, 10.789], [1.946, -7.846, 10.674], [8.376, -7.72, 10.764], [5.154, -13.471, 10.735], [5.21, -8.991, 10.638], [2.086, -3.273, 10.828], [8.373, -14.605, 10.737], [6.442, -11.227, 10.673], [3.346, -5.504, 10.724], [-0.061, 0.023, 10.777], [4.728, -11.184, 12.312], [1.641, -5.635, 12.347], [7.919, -5.504, 12.714], [0.803, -9.7, 12.518], [7.314, -9.751, 12.382], [4.154, -4.097, 12.714], [4.099, -7.125, 12.282], [0.758, -1.388, 12.599], [7.28, -12.632, 12.418], [0.039, -7.442, 12.364], [6.473, -7.493, 12.525], [3.158, -1.826, 12.67], [3.213, -9.355, 12.404], [9.715, -9.296, 12.392], [6.452, -3.65, 13.012], [2.587, -11.061, 14.18], [9.251, -11.191, 14.07], [5.536, -6.071, 14.27], [2.259, -7.894, 14.18], [8.293, -7.936, 14.191], [5.107, -13.021, 14.253], [5.151, -9.185, 14.166], [1.791, -3.465, 14.123], [8.515, -14.221, 14.222], [6.895, -11.147, 14.315], [3.042, -5.572, 14.41], [9.569, -5.465, 14.528], [15.562, -27.748, 16.437], [13.244, -26.339, 16.429], [10.776, -24.974, 16.534], [18.154, -29.153, 16.467], [15.782, -24.928, 16.475], [13.347, -23.634, 16.428], [10.872, -22.154, 16.376], [18.162, -26.444, 16.419], [15.748, -22.13, 16.674], [13.333, -20.723, 16.362], [10.809, -19.362, 16.53], [18.133, -23.548, 16.539], [15.803, -30.634, 16.551], [13.246, -29.208, 16.479], [10.948, -27.777, 16.562], [18.156, -32.014, 16.614], [17.295, -27.762, 18.558], [14.899, -26.354, 18.612], [12.488, -24.968, 18.624], [10.061, -23.546, 18.604], [17.343, -24.992, 18.641], [14.909, -23.6, 18.661], [12.5, -22.176, 18.526], [10.057, -20.805, 18.572], [17.34, -22.189, 18.723], [14.886, -20.752, 18.672], [12.482, -19.404, 18.599], [10.078, -17.987, 18.662], [17.348, -30.554, 18.683], [14.899, -29.172, 18.621], [12.521, -27.771, 18.656], [10.096, -26.368, 18.672], [15.722, -27.777, 20.873], [13.299, -26.378, 20.873], [10.877, -24.979, 20.873], [18.145, -29.175, 20.873], [15.722, -24.979, 20.873], [13.299, -23.581, 20.873], [10.877, -22.182, 20.873], [18.145, -26.378, 20.873], [15.722, -22.182, 20.873], [13.299, -20.783, 20.873], [10.877, -19.385, 20.873], [18.145, -23.581, 20.873], [15.722, -30.574, 20.873], [13.299, -29.175, 20.873], [10.877, -27.777, 20.873], [18.145, -31.973, 20.873], [17.337, -27.777, 23.098], [14.914, -26.378, 23.098], [12.492, -24.979, 23.098], [10.069, -23.581, 23.098], [17.337, -24.979, 23.098], [14.914, -23.581, 23.098], [12.492, -22.182, 23.098], [10.069, -20.783, 23.098], [17.337, -22.182, 23.098], [14.914, -20.783, 23.098], [12.492, -19.385, 23.098], [10.069, -17.986, 23.098], [17.337, -30.574, 23.098], [14.914, -29.175, 23.098], [12.492, -27.777, 23.098], [10.069, -26.378, 23.098]]}, "structure_relaxed_by_DFT": {"cell_angstrom": [[0.0, -11.189, 0.0], [9.69, -5.595, 0.0], [0.0, 0.0, 28.598]], "elements": ["Pd", "Pd", "Pd", "Pd", "Pd", "Pd", "Pd", "Pd", "Pd", "Si", "Si", "Si", "Si", "Si", "Si", "Pd", "Pd", "Pd", "Pd", "Pd", "Pd", "Pd", "Pd", "Pd", "Si", "Si", "Si", "Pd", "Pd", "Pd", "Pd", "Pd", "Pd", "Pd", "Pd", "Pd", "Si", "Si", "Si", "Si", "Si", "Si", "Pd", "Pd", "Pd", "Pd", "Pd", "Pd", "Pd", "Pd", "Pd", "Si", "Si", "Si", "Pd", "Pd", "Pd", "Pd", "Pd", "Pd", "Pd", "Pd", "Pd", "Si", "Si", "Si", "Si", "Si", "Si", "Pd", "Pd", "Pd", "Pd", "Pd", "Pd", "Pd", "Pd", "Pd", "Si", "Si", "Si", "Re", "Re", "Re", "Re", "Re", "Re", "Re", "Re", "Re", "Re", "Re", "Re", "Re", "Re", "Re", "Re", "Re", "Re", "Re", "Re", "Re", "Re", "Re", "Re", "Re", "Re", "Re", "Re", "Re", "Re", "Re", "Re", "Re", "Re", "Re", "Re", "Re", "Re", "Re", "Re", "Re", "Re", "Re", "Re", "Re", "Re", "Re", "Re", "Re", "Re", "Re", "Re", "Re", "Re", "Re", "Re", "Re", "Re", "Re", "Re", "Re", "Re", "Re", "Re"], "positions_angstrom": [[4.684, -11.189, 5.5], [1.454, -5.594, 5.5], [7.914, -5.594, 5.5], [0.887, -9.653, 5.502], [7.347, -9.653, 5.502], [4.117, -4.058, 5.502], [4.117, -7.134, 5.5], [0.887, -1.539, 5.5], [7.347, -12.729, 5.5], [9.69, -13.056, 5.772], [6.46, -7.461, 5.772], [3.23, -1.866, 5.772], [3.228, -9.325, 5.774], [9.688, -9.325, 5.774], [6.458, -3.73, 5.774], [2.514, -11.192, 7.216], [8.974, -11.192, 7.216], [5.744, -5.597, 7.216], [1.972, -7.772, 7.216], [8.432, -7.772, 7.216], [5.202, -13.367, 7.216], [5.201, -9.013, 7.217], [1.971, -3.418, 7.217], [8.431, -14.608, 7.217], [6.459, -11.19, 7.144], [3.229, -5.596, 7.144], [9.689, -5.596, 7.144], [4.75, -11.19, 8.963], [1.52, -5.595, 8.963], [7.981, -5.595, 8.963], [0.855, -9.709, 8.963], [7.315, -9.709, 8.963], [4.085, -4.114, 8.963], [4.085, -7.076, 8.963], [0.855, -1.481, 8.963], [7.315, -12.67, 8.963], [0.0, -7.46, 8.963], [6.46, -7.46, 8.963], [3.23, -1.865, 8.963], [3.23, -9.325, 8.963], [0.0, -3.73, 8.963], [6.46, -3.73, 8.963], [2.51, -11.202, 10.715], [9.045, -11.171, 10.658], [5.811, -5.499, 10.742], [1.94, -7.848, 10.67], [8.404, -7.748, 10.732], [5.2, -13.462, 10.727], [5.19, -9.002, 10.644], [2.109, -3.247, 10.809], [8.369, -14.598, 10.72], [6.43, -11.204, 10.654], [3.318, -5.519, 10.702], [-0.032, 0.014, 10.739], [4.747, -11.197, 12.349], [1.629, -5.615, 12.312], [7.924, -5.539, 12.562], [0.794, -9.713, 12.477], [7.318, -9.746, 12.342], [4.159, -4.125, 12.643], [4.085, -7.123, 12.278], [0.786, -1.384, 12.549], [7.325, -12.577, 12.364], [0.059, -7.434, 12.387], [6.461, -7.504, 12.429], [3.177, -1.851, 12.715], [3.206, -9.356, 12.417], [9.717, -9.288, 12.374], [6.475, -3.642, 12.563], [2.567, -11.057, 14.126], [9.237, -11.144, 14.002], [5.594, -6.044, 14.178], [2.137, -7.838, 14.077], [8.306, -7.89, 14.068], [5.212, -13.144, 14.167], [5.171, -9.121, 14.104], [1.824, -3.452, 14.049], [8.417, -14.344, 14.073], [6.867, -11.139, 14.26], [3.059, -5.562, 14.344], [9.493, -5.526, 14.424], [15.555, -27.784, 16.375], [13.232, -26.348, 16.361], [10.784, -24.983, 16.479], [18.121, -29.196, 16.363], [15.784, -24.954, 16.429], [13.354, -23.668, 16.336], [10.853, -22.203, 16.304], [18.13, -26.426, 16.358], [15.765, -22.148, 16.582], [13.363, -20.745, 16.312], [10.796, -19.381, 16.446], [18.139, -23.571, 16.445], [15.788, -30.634, 16.502], [13.242, -29.255, 16.389], [10.893, -27.775, 16.462], [18.159, -32.027, 16.49], [17.3, -27.788, 18.459], [14.897, -26.367, 18.492], [12.478, -24.975, 18.504], [10.056, -23.565, 18.495], [17.341, -25.001, 18.53], [14.897, -23.599, 18.537], [12.486, -22.199, 18.421], [10.058, -20.812, 18.473], [17.342, -22.203, 18.599], [14.873, -20.789, 18.561], [12.473, -19.427, 18.49], [10.073, -18.005, 18.549], [17.344, -30.574, 18.563], [14.888, -29.199, 18.51], [12.506, -27.79, 18.504], [10.076, -26.384, 18.564], [15.714, -27.788, 20.78], [13.292, -26.389, 20.78], [10.869, -24.991, 20.78], [18.137, -29.187, 20.78], [15.714, -24.991, 20.78], [13.292, -23.592, 20.78], [10.869, -22.193, 20.78], [18.137, -26.389, 20.78], [15.714, -22.193, 20.78], [13.292, -20.795, 20.78], [10.869, -19.396, 20.78], [18.137, -23.592, 20.78], [15.714, -30.585, 20.78], [13.292, -29.187, 20.78], [10.869, -27.788, 20.78], [18.137, -31.984, 20.78], [17.329, -27.788, 23.005], [14.907, -26.389, 23.005], [12.484, -24.991, 23.005], [10.061, -23.592, 23.005], [17.329, -24.991, 23.005], [14.907, -23.592, 23.005], [12.484, -22.193, 23.005], [10.061, -20.795, 23.005], [17.329, -22.193, 23.005], [14.907, -20.795, 23.005], [12.484, -19.396, 23.005], [10.061, -17.997, 23.005], [17.329, -30.585, 23.005], [14.907, -29.187, 23.005], [12.484, -27.788, 23.005], [10.061, -26.389, 23.005]]}, "notes_on_the_results": {"warnings": ["The ceramic's top, from which the height is taken, is at its highest Si, and 0.26 Å above the bare face's. Of the atoms in its outer 1 Å, 2 of 3 Si have risen by 0.18 to 0.26 Å and 2 of 9 Pd have risen by 0.10 to 0.11 Å. The rest have kept their heights within 0.1 Å."]}, "run_times": ["search of a film's placings with PET-MAD (145 atoms): 183 s on 16 vCPUs (AMD EPYC).", "r²SCAN+rVV10 relaxation of a slab, 5 runs (64 to 145 atoms): 42 to 3,376 s each on 16 vCPUs (AMD EPYC, Intel Xeon)."]}